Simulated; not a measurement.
{"material": "amorphous SiO₂/largely crystalline HfO₂ with an oxide layer of 75% Nb and 25% La", "family": "dipole layers between amorphous silica and largely crystalline hafnia", "design": {"dopant": "Nb", "codopant": "La", "share": 25}, "added_cations_1e14_per_cm2": {"La": 1.81, "Nb": 5.44}, "method": "Learned potentials made this structure. NEP89 quenched the two films, and PET-MAD relaxed them, and then, with every mass set to 25 u, melted the middle of the stack at 5000 K, held it at 3200 K for 4.5 ps, cooled it to 1400 K in 9 ps and then to 100 K, and relaxed it. r²SCAN at 500 eV (PAW, Γ point, dipole correction) then relaxed it for up to 12 steps, towards 0.12 eV/Å. Atoms tagged 0 stayed where the potentials put them, and those tagged 2 moved as one body. The undoped stacks' and crystalline oxides' values were calculated beforehand in the DFT code, with the same PAW files. A threshold shift is the vacuum step of a blank, which is the same stack with a layer of HfO₂, less this stack's.", "check_against_measurements": "This method missed its check: for six elements, differences between mean shifts were 0.32 V off, where 0.25 was allowed and predicting no change gives 0.44. That supports a large change's direction, and not its size. The other quantities are unchecked. No measured shift was compared for Nb.", "limits": "There is no silicon channel, gate metal or fixed charge, and the layer was put at the interface by hand. The potentials have no explicit long-range electrostatics. PET-MAD's energies favour large dipoles more than r²SCAN's do, so it probably exaggerates differences between layers. The slab's free faces can set its gap. The melt's height is fixed by an assumed volume for each oxide, which the added thickness mostly repeats.", "note": "This is one small glass. Its step scatters from glass to glass by 0.6 to 1.2 V, depending on the layer, so only the mean of many is a prediction. A state's shares are as the DFT code divides it among the atoms, and another division would give other shares.", "zero_of_the_shifts": "The blank only adds HfO₂ to HfO₂, which should shift nothing, yet its vacuum step lies 0.26 ± 0.05 V from that of the stack with no layer, for an unknown cause. So the zero of these shifts is unsure by about that much, and those from the blank were mostly more negative than the measured ones. This layer's mean shift is negative from the blank and positive from the stack with no layer, so the calculation doesn't show which way it moves a threshold.", "threshold_shift_of_all_cells_V": {"mean": -0.256, "standard_error": 0.071, "cells": 127, "mean_from_the_stack_with_no_layer": 0.009}, "r2SCAN": {"vacuum_step_hafnia_less_silica_eV": -1.745, "slab_gap_eV": 3.593, "highest_filled_state_shares": {"O": 0.92, "Si": 0.04, "Hf": 0.0, "Nb": 0.0, "La": 0.04}, "lowest_empty_state_shares": {"O": 0.33, "Si": 0.0, "Hf": 0.07, "Nb": 0.6, "La": 0.0}, "threshold_shift_V": 0.119, "largest_force_left_eV_per_angstrom": 0.113, "dopants": {"La": {"effective_coordination_number": 5.18, "oxygen_bond_angstrom": 2.414, "share_of_its_oxygens_on_Si": 0.45, "share_of_its_oxygens_on_Hf": 0.27}, "Nb": {"effective_coordination_number": 5.18, "oxygen_bond_angstrom": 1.94, "share_of_its_oxygens_on_Si": 0.31, "share_of_its_oxygens_on_Hf": 0.5}}, "Si_O_Si_bridges": 41, "oxygens_on_one_Si": 14, "O_O_bonds": 0}, "structure_from_the_learned_potentials": {"cell_angstrom": [10.5, 10.5, 30.0], "elements": "O Si O O O O O O O O O O O Si Si Si O O Si Si O O O O Si Si O Si Si O Si O Si O O O O Si O Si Si O O O Si O O O O O Si O O O O O O O Si O Si O Si O O Si Si Si Si O O O O Hf O O O Hf O O O Hf O O Hf O O Hf Hf O O Hf O O O O Hf O O O O Hf Hf O Hf O Hf Hf O Hf O O O Hf O O Hf O O Hf O O O Hf Hf O Hf O O O O Hf Hf O O Hf O O O O O Hf O O Nb O O Nb O O Nb Nb O Nb O O O O La O O O Nb O O O La O O O", "tags": "10011000111011110011001000001110011011000111110101101001111000011100110012112122211122112221111112212122222121121222112122112111221221122111222111111111111111111111111111", "positions_angstrom": [[7.164, 9.133, 11.995], [8.002, 7.991, 6.168], [7.133, 3.147, 7.539], [7.879, 6.516, 9.627], [2.512, 6.028, 11.246], [8.863, 3.274, 5.631], [6.727, 7.056, 5.781], [1.797, 2.548, 8.618], [9.546, 10.162, 16.064], [7.628, 5.627, 13.372], [3.477, 7.985, 10.063], [3.029, 1.208, 6.704], [9.519, 10.28, 12.185], [5.882, 10.14, 12.044], [10.066, 3.252, 11.879], [4.28, 6.248, 14.938], [7.755, 9.486, 5.506], [6.931, 1.698, 5.282], [6.274, 4.681, 13.478], [4.673, 9.208, 14.675], [6.109, 5.636, 7.914], [7.339, 0.576, 7.642], [0.001, 3.483, 10.336], [2.779, 5.827, 8.52], [5.842, 5.8, 6.327], [6.678, 1.872, 8.409], [9.803, 2.257, 8.087], [6.895, 0.259, 6.084], [4.662, 8.967, 9.541], [9.892, 5.408, 15.159], [9.497, 4.491, 16.409], [10.271, 7.116, 8.299], [10.006, 3.238, 6.768], [5.672, 1.828, 19.259], [6.176, 3.737, 12.15], [5.298, 10.439, 6.086], [5.026, 5.867, 10.164], [7.008, 2.458, 11.577], [10.113, 4.796, 7.214], [2.876, 5.554, 6.92], [8.895, 7.682, 8.958], [6.966, 2.172, 9.971], [8.531, 2.756, 11.993], [5.102, 10.058, 10.635], [8.746, 8.979, 11.617], [0.449, 2.005, 12.462], [8.03, 8.326, 7.753], [4.942, 5.641, 13.574], [1.516, 6.285, 6.335], [3.801, 7.78, 14.551], [0.412, 0.53, 11.71], [4.183, 9.732, 8.252], [6.415, 1.137, 12.311], [0.881, 2.665, 6.119], [4.234, 6.1, 6.196], [9.094, 8.856, 10.036], [2.328, 7.076, 19.099], [4.701, 9.721, 13.106], [3.415, 6.287, 9.977], [3.01, 3.944, 6.726], [10.464, 6.344, 6.875], [6.355, 4.455, 5.512], [4.367, 0.51, 7.29], [10.186, 4.717, 12.578], [0.279, 0.89, 10.113], [6.271, 6.47, 9.275], [2.219, 2.569, 7.038], [7.271, 3.165, 5.926], [0.36, 2.279, 9.313], [5.901, 8.039, 9.15], [9.401, 7.14, 5.869], [5.075, 1.674, 8.192], [8.436, 1.297, 18.949], [9.22, 9.966, 24.29], [3.904, 1.859, 21.063], [0.694, 7.268, 14.006], [5.719, 8.503, 22.897], [9.277, 5.55, 20.609], [2.22, 0.726, 22.71], [2.22, 3.251, 22.898], [7.47, 0.76, 24.666], [7.467, 8.29, 19.389], [9.245, 9.374, 19.089], [2.393, 9.623, 18.869], [7.469, 7.384, 23.186], [3.968, 6.01, 24.658], [3.944, 9.794, 20.909], [4.067, 3.105, 19.349], [2.22, 9.968, 24.291], [3.971, 8.818, 24.718], [9.218, 0.72, 22.707], [5.723, 0.372, 20.633], [1.456, 9.761, 14.835], [0.424, 1.804, 20.819], [8.131, 5.142, 16.969], [7.461, 7.04, 21.044], [6.26, 4.465, 16.765], [3.97, 0.76, 24.661], [2.22, 8.501, 22.899], [5.705, 9.503, 19.1], [5.72, 5.977, 22.705], [2.251, 5.737, 20.577], [3.97, 2.135, 23.191], [9.22, 3.246, 22.902], [5.72, 4.72, 24.287], [7.467, 3.57, 24.716], [3.968, 7.386, 23.188], [0.623, 3.072, 19.15], [7.469, 8.818, 24.713], [4.014, 8.352, 19.467], [2.33, 4.301, 18.798], [0.471, 3.567, 24.716], [7.442, 4.511, 20.838], [5.721, 9.969, 24.29], [9.221, 8.497, 22.898], [0.467, 6.008, 24.666], [9.248, 0.3, 20.572], [3.984, 7.104, 21.089], [9.223, 5.97, 22.705], [2.252, 0.451, 20.544], [2.214, 5.974, 22.708], [3.97, 3.57, 24.716], [7.508, 8.187, 17.344], [0.462, 8.222, 19.26], [0.469, 7.381, 23.192], [5.658, 7.033, 19.124], [5.758, 5.724, 20.606], [4.003, 4.581, 20.73], [0.47, 8.817, 24.718], [7.469, 6.011, 24.658], [7.474, 1.852, 21.088], [2.219, 4.718, 24.289], [7.468, 2.133, 23.192], [0.532, 7.058, 21.031], [2.444, 1.809, 18.964], [0.47, 2.132, 23.19], [5.72, 3.252, 22.896], [7.485, 9.775, 20.883], [5.891, 4.319, 18.952], [0.568, 9.756, 20.713], [5.722, 0.726, 22.709], [9.22, 4.718, 24.29], [0.468, 0.758, 24.662], [2.001, 2.706, 15.861], [8.788, 1.452, 16.989], [2.878, 5.48, 15.356], [9.176, 3.777, 19.294], [2.412, 4.207, 16.677], [4.164, 3.611, 17.195], [1.628, 10.039, 11.909], [7.387, 2.994, 19.483], [7.716, 9.157, 15.876], [0.692, 8.182, 17.13], [0.234, 8.561, 15.389], [9.289, 6.873, 19.158], [7.298, 2.77, 17.492], [7.263, 0.456, 16.289], [9.324, 7.573, 12.173], [2.329, 8.022, 12.44], [4.094, 10.15, 15.793], [5.264, 6.131, 16.189], [8.885, 8.019, 14.786], [9.442, 6.189, 13.493], [6.346, 3.866, 14.87], [0.391, 4.418, 17.317], [6.199, 8.726, 14.857], [2.19, 0.448, 16.777], [0.595, 4.544, 20.666], [0.102, 1.567, 17.773], [9.255, 2.932, 15.899]]}, "structure_after_r2SCAN": {"cell_angstrom": [10.5, 10.5, 30.0], "elements": "O Si O O O O O O O O O O O Si Si Si O O Si Si O O O O Si Si O Si Si O Si O Si O O O O Si O Si Si O O O Si O O O O O Si O O O O O O O Si O Si O Si O O Si Si Si Si O O O O Hf O O O Hf O O O Hf O O Hf O O Hf Hf O O Hf O O O O Hf O O O O Hf Hf O Hf O Hf Hf O Hf O O O Hf O O Hf O O Hf O O O Hf Hf O Hf O O O O Hf Hf O O Hf O O O O O Hf O O Nb O O Nb O O Nb Nb O Nb O O O O La O O O Nb O O O La O O O", "tags": "10011000111011110011001000001110011011000111110101101001111000011100110012112122211122112221111112212122222121121222112122112111221221122111222111111111111111111111111111", "positions_angstrom": [[7.277, 8.965, 11.996], [8.002, 7.991, 6.168], [7.133, 3.147, 7.539], [7.88, 6.518, 9.625], [2.594, 5.997, 11.286], [8.863, 3.274, 5.631], [6.727, 7.056, 5.781], [1.797, 2.548, 8.618], [9.888, 9.802, 16.137], [7.893, 5.352, 13.551], [3.476, 7.954, 10.039], [3.029, 1.208, 6.704], [9.676, 10.086, 12.234], [5.999, 9.96, 12.065], [10.171, 3.048, 11.903], [4.608, 5.97, 15.117], [7.755, 9.486, 5.506], [6.931, 1.698, 5.282], [6.541, 4.414, 13.621], [5.013, 8.922, 14.763], [6.109, 5.636, 7.914], [7.339, 0.576, 7.642], [0.027, 3.359, 10.36], [2.779, 5.827, 8.52], [5.842, 5.8, 6.327], [6.678, 1.872, 8.409], [9.803, 2.257, 8.087], [6.895, 0.259, 6.084], [4.659, 8.938, 9.529], [10.233, 5.107, 15.226], [9.887, 4.152, 16.467], [10.271, 7.116, 8.299], [10.006, 3.238, 6.768], [6.096, 1.381, 19.374], [6.355, 3.566, 12.244], [5.298, 10.439, 6.086], [5.046, 5.86, 10.17], [7.118, 2.289, 11.598], [10.113, 4.796, 7.214], [2.876, 5.554, 6.92], [8.895, 7.682, 8.958], [6.998, 2.106, 9.981], [8.655, 2.495, 12.021], [5.126, 9.931, 10.708], [8.872, 8.794, 11.686], [0.598, 1.819, 12.441], [8.03, 8.326, 7.753], [5.228, 5.381, 13.74], [1.516, 6.285, 6.335], [4.135, 7.504, 14.736], [0.525, 0.361, 11.666], [4.183, 9.732, 8.252], [6.503, 0.965, 12.312], [0.881, 2.665, 6.119], [4.234, 6.1, 6.196], [9.175, 8.766, 10.094], [2.734, 6.615, 19.212], [4.912, 9.444, 13.195], [3.434, 6.261, 9.972], [3.01, 3.944, 6.726], [10.464, 6.344, 6.875], [6.355, 4.455, 5.512], [4.367, 0.51, 7.29], [10.336, 4.483, 12.636], [0.325, 0.776, 10.079], [6.278, 6.465, 9.271], [2.219, 2.569, 7.038], [7.271, 3.165, 5.926], [0.374, 2.193, 9.301], [5.896, 8.025, 9.105], [9.401, 7.14, 5.869], [5.075, 1.674, 8.192], [8.86, 0.868, 19.046], [9.648, 9.435, 24.408], [4.337, 1.355, 21.166], [0.964, 7.0, 14.015], [6.147, 7.972, 23.015], [9.688, 5.084, 20.72], [2.647, 0.194, 22.828], [2.648, 2.72, 23.016], [7.898, 0.228, 24.784], [7.891, 7.825, 19.502], [9.662, 8.924, 19.189], [2.833, 9.182, 18.984], [7.896, 6.853, 23.304], [4.396, 5.479, 24.776], [4.362, 9.299, 21.042], [4.48, 2.647, 19.448], [2.648, 9.437, 24.409], [4.399, 8.287, 24.836], [9.646, 0.189, 22.825], [6.139, -0.096, 20.741], [1.797, 9.4, 14.897], [0.832, 1.324, 20.924], [8.512, 4.758, 17.072], [7.898, 6.541, 21.152], [6.628, 4.11, 16.881], [4.398, 0.229, 24.779], [2.648, 7.97, 23.017], [6.117, 9.046, 19.227], [6.148, 5.446, 22.823], [2.657, 5.261, 20.688], [4.397, 1.604, 23.309], [9.647, 2.715, 23.02], [6.148, 4.188, 24.405], [7.894, 3.039, 24.834], [4.396, 6.855, 23.306], [1.015, 2.629, 19.274], [7.896, 8.287, 24.831], [4.431, 7.886, 19.591], [2.704, 3.855, 18.932], [0.899, 3.036, 24.834], [7.856, 4.014, 20.988], [6.148, 9.438, 24.408], [9.649, 7.966, 23.016], [0.895, 5.477, 24.784], [9.662, -0.166, 20.671], [4.4, 6.605, 21.199], [9.651, 5.438, 22.824], [2.68, -0.026, 20.652], [2.642, 5.443, 22.826], [4.398, 3.038, 24.834], [7.847, 7.779, 17.452], [0.876, 7.765, 19.369], [0.897, 6.85, 23.31], [6.083, 6.568, 19.254], [6.173, 5.245, 20.724], [4.413, 4.093, 20.839], [0.898, 8.286, 24.836], [7.897, 5.48, 24.776], [7.9, 1.356, 21.199], [2.647, 4.187, 24.408], [7.896, 1.602, 23.31], [0.948, 6.573, 21.144], [2.843, 1.361, 19.087], [0.898, 1.601, 23.308], [6.147, 2.721, 23.014], [7.909, 9.294, 20.988], [6.318, 3.875, 19.089], [0.99, 9.277, 20.816], [6.15, 0.195, 22.827], [9.648, 4.186, 24.408], [0.895, 0.226, 24.78], [2.451, 2.336, 15.995], [9.173, 1.098, 17.079], [3.228, 5.182, 15.547], [9.585, 3.364, 19.395], [2.789, 3.848, 16.814], [4.568, 3.274, 17.352], [1.767, 9.898, 11.851], [7.801, 2.544, 19.607], [8.039, 8.802, 16.014], [1.106, 7.862, 17.223], [0.573, 8.217, 15.493], [9.715, 6.421, 19.267], [7.709, 2.393, 17.603], [7.617, 0.078, 16.488], [9.409, 7.382, 12.279], [2.567, 7.947, 12.524], [4.474, 9.892, 15.878], [5.636, 5.809, 16.338], [9.212, 7.67, 14.93], [9.692, 5.968, 13.585], [6.635, 3.54, 14.982], [0.775, 4.056, 17.398], [6.552, 8.474, 14.907], [2.552, 0.048, 16.895], [1.003, 4.066, 20.81], [0.492, 1.181, 17.857], [9.65, 2.576, 15.985]]}, "run_times": ["melt and quench of 2 cells with the learned potential PET-MAD, 64 runs (170 atoms): 2,543 to 5,488 s each on 4 vCPUs (AMD EPYC, Intel Xeon).", "r²SCAN relaxation, 128 runs (170 atoms): 110 to 845 s each on 16 vCPUs (AMD EPYC, Intel Xeon).", "HSE06 single point, 4 runs (170 atoms): 463 to 545 s each on 16 vCPUs (AMD EPYC)."]}